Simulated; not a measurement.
{"formula": "ScTaCr4", "space_group": "F-43m", "property": "electric field gradients and quadrupole couplings", "method": {"name": "r²SCAN", "program": "dft", "known_error": "In our tests on 74 crystals, 83 quadrupole couplings of various elements lay typically 10% from the measured ones, and within 25% four times in five, though small ones can be far off."}, "notes": ["The gradients are for atoms at rest. Vzz is the tensor's principal value of largest size. A coupling is the size of eQVzz/h, for the isotope's tabulated quadrupole moment Q (Stone, IAEA, INDC(NDS)-0833, 2021).", "Spin–orbit coupling is left out, which can move the gradients at and beside Ta. In our tests it moved some heavy elements' by next to nothing, and Bi's in Bi₂Se₃ by over half.", "The remaining notes are on the crystal's structure and ground state.", "r²SCAN puts the magnetic metals Cr, Fe and Co too low in energy beside many of their compounds, so one that has been made can seem unstable, most of all where that element is among its competing phases."], "caution": "Some of these results are doubtful; see the notes after them.", "values": {"sites": {"Sc": {"Vzz_1e21_V_per_m2": 0.0}, "Ta": {"Vzz_1e21_V_per_m2": 0.0}, "Cr": {"Vzz_1e21_V_per_m2": -0.95, "asymmetry": 0.0, "Vzz_axis": "along ⟨111⟩", "isotope": "53Cr", "quadrupole_coupling_size_MHz": 3.46, "highest_NQR_line_MHz": 1.73}}}, "structure": {"cell": {"a": 6.96}, "sites": [["Sc", "4a", 0, 0, 0], ["Ta", "4c", 0.25, 0.25, 0.25], ["Cr", "16e", 0.6251, 0.6251, 0.6251]], "relaxed_in": "r²SCAN", "starting_structure": "a calculated one from the Alexandria database"}, "ground_state": {"method": "r²SCAN", "program": "dft", "energy_above_hull_meV_per_atom": 178, "magnetic_order": "none"}, "notes_on_the_results": {"notes": ["At Cr, a coarser mesh of k-points changes the gradient by 6%.", "Among the atoms of Cr, Vzz lies along 4 different directions.", "By Löwdin's projections, Cr's d orbitals hold 5.25 electrons, and dxy + dx²−y² − (dxz + dyz)/2 − dz² is −0.04, with z along the axis of Vzz. These counts move charge from anions to cations, so they compare only between sites with like neighbours, and to about 0.03 electron. A positive imbalance makes Vzz more positive, but uneven p orbitals, which aren't counted, often outweigh it."]}, "run_times": {"this_property": ["r²SCAN single point with electric field gradients, 2 runs (6 atoms): 14 s (13×13×13 k-mesh) and 22 s (17×17×17 k-mesh) on 4 vCPUs (AMD EPYC).", "r²SCAN single point (6 atoms, 1,024 k-points): 10 s on 4 vCPUs (AMD EPYC).", "Together these used 3.1 vCPU-minutes."]}}